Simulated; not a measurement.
{"material": "3 layers of WS₂, stacked as AbA BaB AbA", "series": ["3 layers of WS₂: the stacking changes"], "method": "Plane-wave PAW DFT in VASP, with static nuclei and a dipole correction, for a free-standing stack. It's relaxed in r²SCAN+rVV10 at 380 eV and 12×12 k-points, and again in each of rev-vdW-DF2, optB86b-vdW and LDA, on that method's own lattice. The lattice is the lone layer's. HSE06-D3(BJ) gives single points on the r²SCAN+rVV10 structures, at 350 eV and 9×9 k-points. Levels are generalised Kohn–Sham ones, on the mesh and the lines of symmetry, or for HSE06 on its mesh and at the main method's edges and valleys. Spin–orbit coupling is left out unless it's named, and starts with spin were tried in r²SCAN+rVV10. Each layer's type of structure is assumed, and it may never have been made in that form. The stacking is chosen, and keeps its threefold symmetry. It needn't be the lowest. The FFT grids are set by hand, so that compared runs share them, and VASP warns wherever one is under its accurate size.", "definitions": "A stacking's letters are its planes' sites from the bottom, with capitals for the anions and a space between layers. Two layers are parallel if the sites run the same way from the first plane of each to its second. The binding energy is against the layers alone on the same lattice, per area of one interface, and a spacing is between the facing planes of atoms. The potential's step is the electrostatic potential in the vacuum above less that below, and so is positive where the dipole points up. An electron's vacuum level is that much higher below than above. The polarisation is the dipole per area, which is ε₀ times the step. The moved electrons are those that cross the middle of a gap as the layers are put together.", "known_errors": ["Against measurements, r²SCAN+rVV10's mean absolute error, as a share of their mean, is 16% for the steps of BN's and four dichalcogenides' parallel stacks of 2 to 6 layers (chiefly Wang et al., arXiv:2108.07659, and Cao et al., arXiv:2407.20303; 14 values, mostly too low; 18% in changes between like cases, with 13 of 16 the right way; mark met); 0.3% for hexagonal layers' lattice constants, against their bulk crystals' (11 values, mostly too high; 2.2% in changes between like cases, with 53 of 53 the right way; mark met); 1.6% for the distances between layers' middles, against their bulk crystals' (13 values, mostly too high; 3.4% in changes between like cases, with 67 of 67 the right way; mark met). The marks are our own, and were set beforehand.", "r²SCAN+rVV10's steps are 10% off measured ones in bilayers and 20% in thicker stacks, for BN and dichalcogenides. It puts MoS₂'s above those of WS₂, MoSe₂ and WSe₂, where the one study of all four puts it lowest.", "The LDA has no long-range dispersion. Its binding energies in an early sample of bilayers differ from r²SCAN+rVV10's by 34% (144 cases, mostly below, and 50% at worst).", "Band edges and gaps weren't checked against measurements. These methods' gaps, HSE06's included, are usually under a free layer's quasiparticle gap."], "layers": [{"layer": "WS₂", "structure": "trigonal prismatic (H)", "r²SCAN+rVV10": {"own_lattice_constant_A": 3.173, "strain_percent": 0.0, "size_of_its_own_step_V": 0.0}}], "each_layer_against_the_one_below": ["antiparallel", "antiparallel"], "lattice_constant_A": {"r²SCAN+rVV10": 3.173, "rev-vdW-DF2": 3.17, "optB86b-vdW": 3.168, "LDA": 3.131}, "binding_energy_meV_per_A2": {"r²SCAN+rVV10": 22.44, "LDA": 12.7}, "spacings_from_the_bottom_A": {"r²SCAN+rVV10": [3.132, 3.132], "rev-vdW-DF2": [3.056, 3.056], "optB86b-vdW": [3.076, 3.076], "LDA": [2.95, 2.95]}, "potential's_step_mV": {"r²SCAN+rVV10": 0.0, "rev-vdW-DF2": 0.0, "optB86b-vdW": 0.0, "LDA": 0.0, "HSE06-D3(BJ)": 0.0}, "methods_agree_on_its_sign": "too small to tell", "polarisation_pC_per_m": {"r²SCAN+rVV10": 0.0, "rev-vdW-DF2": 0.0, "optB86b-vdW": 0.0, "LDA": 0.0, "HSE06-D3(BJ)": 0.0}, "rise_of_the_mean_potential_at_the_atoms_from_each_layer_to_the_next_mV": {"r²SCAN+rVV10": [6.7, -6.7], "rev-vdW-DF2": [8.0, -8.0], "rev-vdW-DF2 with spin–orbit coupling": [8.0, -8.0], "optB86b-vdW": [7.0, -7.0], "LDA": [11.8, -11.8], "HSE06": [5.7, -5.7]}, "electrons_moved_up_across_each_gap_1e12_per_cm2": {"r²SCAN+rVV10": [-0.06, 0.06]}, "gap_eV": {"r²SCAN+rVV10": 1.371, "rev-vdW-DF2": 1.192, "rev-vdW-DF2 with spin–orbit coupling": 1.13, "optB86b-vdW": 1.226, "LDA": 1.085, "HSE06": 1.81}, "valence_and_conduction_edges_against_the_vacuum_above_eV": {"r²SCAN+rVV10": [-5.41, -4.039], "rev-vdW-DF2": [-5.444, -4.251], "rev-vdW-DF2 with spin–orbit coupling": [-5.437, -4.306], "optB86b-vdW": [-5.415, -4.189], "LDA": [-5.376, -4.292], "HSE06": [-5.617, -3.807]}, "their_places": {"r²SCAN+rVV10": ["Γ, with 21%, 58% and 21% on the layers from the bottom", "0.53 of the way from Γ to K, with 25%, 50% and 25% on the layers from the bottom"], "rev-vdW-DF2 with spin–orbit coupling": ["Γ, with 21%, 58% and 21% on the layers from the bottom", "0.53 of the way from Γ to K, with 16%, 68% and 16% on the layers from the bottom"], "HSE06": ["Γ, with 21%, 58% and 21% on the layers from the bottom", "K, with 0%, 100% and 0% on the layers from the bottom"]}, "r²SCAN+rVV10_structure": {"cell_A": [[2.7482, -1.5867, 0.0], [2.7482, 1.5867, 0.0], [0.0, 0.0, 30.0]], "fractional_positions": {"S": "0.0000 0.0000 0.2391; 0.0000 0.0000 0.3434; 0.3333 0.3333 0.4478; 0.3333 0.3333 0.5522; 0.0000 0.0000 0.6566; 0.0000 0.0000 0.7609", "W": "0.3333 0.3333 0.2912; 0.0000 0.0000 0.5000; 0.3333 0.3333 0.7088"}}, "run_times": ["r²SCAN+rVV10 relaxation in VASP, 3 runs (3 atoms): 62 to 94 s each on 8 vCPUs (AMD EPYC).", "r²SCAN+rVV10 relaxation in VASP (9 atoms): 458 s on 16 vCPUs (AMD EPYC).", "r²SCAN+rVV10 single point and bands in VASP (9 atoms): 262 s on 16 vCPUs (AMD EPYC).", "rev-vdW-DF2 relaxation in VASP, 3 runs (3 to 9 atoms): 38 to 145 s each on 8 vCPUs (AMD EPYC, Intel Xeon).", "rev-vdW-DF2 single point and bands in VASP (9 atoms): 127 s on 16 vCPUs (AMD EPYC).", "rev-vdW-DF2 single point and bands with spin–orbit coupling in VASP (9 atoms): 490 s on 32 vCPUs (AMD EPYC).", "optB86b-vdW relaxation in VASP, 3 runs (3 to 9 atoms): 39 to 232 s each on 8 vCPUs (AMD EPYC).", "optB86b-vdW single point and bands in VASP (9 atoms): 125 s on 16 vCPUs (AMD EPYC).", "LDA relaxation in VASP, 3 runs (3 to 9 atoms): 26 to 202 s each on 8 vCPUs (AMD EPYC).", "LDA single point and bands in VASP (9 atoms): 111 s on 16 vCPUs (AMD EPYC).", "r²SCAN+rVV10 single points with spin in VASP (9 atoms): 769 s on 16 vCPUs (AMD EPYC).", "r²SCAN+rVV10 single points of the layers, together and alone, in VASP (9 atoms): 316 s on 16 vCPUs (AMD EPYC).", "HSE06-D3(BJ) single point in VASP (9 atoms): 3,927 s on 32 vCPUs (AMD EPYC)."]}